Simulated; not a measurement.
{"formula": "Li4SrCu3F12", "space_group": "Im-3", "property": "magnetic ordering temperature, exchange couplings and magnons", "method": {"name": "r²SCAN+U (U = 3 eV on Cu) fit to collinear orders' energies, with a classical Monte Carlo", "program": "The DFT code and UppASD 6.0.2", "known_error": "Our tests had too few crystals with such spins to give its error."}, "notes": ["These values belong to the calculated collinear order, which may well not be the real one, and another order would have others.", "The couplings are from the energies of collinear orders, with the relaxed crystal held. 12 runs were made, in cells of up to 40 atoms. The k-meshes have 27 to 64 points.", "The Curie–Weiss temperature is much rougher than an ordering temperature, and can have the wrong sign where couplings compete.", "With the same couplings, quantum spins S would have mean-field and Curie–Weiss temperatures (S + 1)/S times as large as these classical ones.", "With a U the couplings and magnons may still be too strong. Classical spins order too low, which can hide that in the temperature.", "The remaining notes are on the crystal's structure and ground state.", "In our tests on five chlorides and bromides, the gap in r²SCAN with a U was up to 1.5 eV too narrow. We have tested no fluoride, whose gap may be several eV too narrow.", "r²SCAN+U can choose the wrong magnetic order, or give one to a crystal that really has none."], "caution": "The crystal's structure or ground state is in some doubt; see the notes after the results.", "structure": {"cell": {"a": 7.406}, "sites": [["Li", "8c", 0.25, 0.25, 0.25], ["Sr", "2a", 0, 0, 0], ["Cu", "6b", 0, 0.5, 0.5], ["F", "24g", 0, 0.1741, 0.3105]], "relaxed_in": "r²SCAN+U (U = 3 eV on Cu)", "starting_structure": "a calculated one from the Alexandria database"}, "values": {"curie_temperature_K": null}, "ground_state": {"method": "r²SCAN+U", "program": "dft", "energy_above_hull_meV_per_atom": 0, "magnetic_order": "ferromagnetic", "kind_of_order_is_decided_in_this_method": false}, "notes_on_the_results": {"notes": ["Without a U, this fit gave KCuF₃ five times its measured temperature, so with spins on Cu none of the figures below is given as a value.", "They are fitted to E = −Σ J e·e over pairs of unit vectors, so a positive J favours parallel spins. There are 6 couplings, out to 7.4 Å, which take in those of longer bonds. Of the couplings, 3 are too small to tell from none, and taken as none. The fit misses the energies by 0.00 meV per spin, where those energies span 0.33 meV per spin. The spins are Cu 1.0 μB, by the orders' net moments.", "The chief couplings in meV, each with the first atom's number of such neighbours: Cu–Cu 0.00 (4 at 3.70 Å), +0.06 (8 at 5.24 Å), 0.00 (8 at 6.41 Å).", "All of one atom's couplings add up to: Cu +0.48 meV.", "In the model this order is stable against every small turn, so no spiral, canting or other order lies lower.", "In a classical Monte Carlo (UppASD) it orders at 1.4 K, against 1.9 K in mean field. The Curie–Weiss temperature is +1.9 K for these classical spins.", "Magnons, by UppASD's linear spin-wave theory without anisotropy: their band is 1.5 meV wide, and the stiffness D of ħω = Dq² is 4.5 meV Å². That is an exchange stiffness A of 0.03 pJ/m.", "The remaining notes are on the crystal's structure and ground state.", "The magnetic order is undecided, since the lowest states are too close to rank with confidence."]}, "run_times": {"this_property": ["r²SCAN+U single point, 8 runs (40 atoms, spin-polarised): from 12 s to 38 s (both of those: 30 k-points) on 16 vCPUs (Intel Xeon), summing to 3.5 min.", "r²SCAN+U single point, 4 runs (spin-polarised): from 15 s (20 atoms, 4×4×4 k-mesh) to 38 s (40 atoms, 3×3×3 k-mesh) on 4 vCPUs (Intel Xeon), summing to 1.8 min.", "UppASD, classical Heisenberg Monte Carlo temperature scan with the model's ground state and spin waves (3 spins and 30 couplings per cell, supercells of some thousands of spins): 12 s on 16 vCPUs (Intel Xeon).", "Together these used 67 vCPU-minutes."]}}